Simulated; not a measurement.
{"material": "P6₄22 TaSi₂(0001) on P-3m1 PtSe₂(0001)", "family": "joints between two conductors", "design": {"substrate": "PtSe2", "film": "TaSi2", "fit": 1}, "method": "One abrupt interface between two stoichiometric slabs in vacuum, at 0 K, with the film strained to the substrate. Indices are on the axes of each space group's standard setting. Each crystal was relaxed beforehand in r²SCAN+rVV10 in VASP. The learned potential PET-MAD ranked its faces and endings, and with D3 chose the arrangement, and but for magnetic metals and some other magnets set the film's thinning and inner displacements and each slab's far face, which DFT holds as they are. r²SCAN+rVV10 in our DFT code (PAW, 480 eV, dipole correction) relaxed up to 6 Å on each side of the interface, and the same atoms of each slab alone, for up to three pairs of endings. The values are those of the pair with the highest work of separation less the cost of its two cuts, which is the potential's less what the bare slabs gain in DFT.", "check_against_measurements": {"summary": "The works were compared with published values for 30 pairs. The 6 pairs of solid elements, whose values rest on estimated surface energies, were 0.27 J/m² off (root mean square), but the 24 of a metal on a carbide, nitride or boride, mostly measured as liquid drops and then raised by 28% (the median by which the solid metals' calculated surface energies exceed their liquids' measured surface tensions), were 1.3 J/m² too high on average, and their differences hardly beat predicting none (1.15 against 1.26 J/m²). The work functions of 41 faces, nearly all of elements, were 0.31 eV off, and 0.11 eV too low on average. Works between other compounds, and the distance, are unchecked. About a fifth of the library was added after this comparison: most of its magnets, ordered alloys and semimetals, every crystal of over 24 atoms, and those with Pr, Nd or a noble gas.", "properties": {"work of separation": {"bar": "missed, with an error in a change of 1.18 J/m², against a bar of 0.45 and 1.44 for predicting no change", "least_change_taken_as_resolved": "1.45 J/m²"}, "contact potential": {"bar": "missed, with an error in a change of 0.41 eV, against a bar of 0.30 and 0.82 for predicting no change", "least_change_taken_as_resolved": "0.45 eV"}}}, "warnings": ["Nothing tests how far the two crystals would react in time, or whether this interface could be grown. Other faces, endings or oxygen contents can give very different values."], "caution": "Some of these results are doubtful; see the notes after them.", "substrate": {"formula": "PtSe2", "space_group": "P-3m1", "lattice_lengths_A": [3.73, 3.73, 5.346], "face": "(0001)", "cells_in_the_ending": 1, "outer_planes_before_relaxing": "Se, Pt at 1.3 Å, Se at 2.6 Å", "on_the_relaxed_bare_face": "each element's outermost atom lies at a depth of 0.0 Å for Se and 1.3 Å for Pt", "bare_work_function_eV": 4.95}, "film": {"formula": "TaSi2", "space_group": "P6_422", "lattice_lengths_A": [4.767, 4.767, 6.553], "face": "(0001)", "cells_in_the_ending": 1, "outer_planes_before_relaxing": "TaSi₂, TaSi₂ at 2.2 Å", "on_the_relaxed_bare_face": "each element's outermost atom lies at a depth of 0.0 Å for Si and 0.2 Å for Ta", "note": "The lattice lengths are the unstrained crystal's, and the bare levels the strained film's.", "bare_work_function_eV": 4.39}, "fit": "4 cells of TaSi₂(0001) on 7 of PtSe₂(0001), with [11-20] along [5-4-10], in 84.4 Å² and 135 atoms; the film is strained by +3.5% and +3.5% in the plane and −1.2% along its normal", "values": {"work_of_separation_J_per_m2": 1.21, "shortest_distance_across_A": 2.38, "contact_potential_eV": -0.56}, "standard_errors": {"contact_potential_eV": 0.17}, "definitions": {"work_of_separation_J_per_m2": "The energy to part the interface into two relaxed slabs, with the film still strained.", "shortest_distance_across_A": "The shortest distance between an atom of the substrate and one of the film.", "contact_potential_eV": "The film's work function less the substrate's, on the bare faces that join.", "standard_errors": "Rough allowances for tied endings, a field in a slab, charge in r²SCAN's bands or a semimetal's gap on the k-mesh. They aren't statistical, and leave out the method's own error."}, "search": ["the learned potential PET-MAD, with D3's dispersion, relaxed 32 placings, and has a work of separation of 1.36 J/m² for this one", "PtSe₂ ends, before relaxing and in one cell of its face, in Se, Pt at 1.3 Å, Se at 2.6 Å", "TaSi₂ ends, before relaxing and in one cell of its face, in TaSi₂, TaSi₂ at 2.2 Å", "TaSi₂ is chiral, and the search may have laid it in either hand"], "other_endings": [], "bonding": "shortest distance across 2.38 Å (Si–Se, the film's atom first); contacts within 1.17 times their covalent radii and 0.7 Å of both atoms' shortest: Si–Se 4.7 per nm² at 2.38–2.53 Å, Ta–Se 5.9 per nm² at 2.64–2.87 Å", "structure": {"cell_A": [[-1.865, 9.692, 0.0], [-7.461, -6.461, 0.0], [0.0, 0.0, 40.32]], "symbols": "Se Pt Se Se Pt Se Se Pt Se Se Pt Se Se Pt Se Se Pt Se Se Pt Se Se Pt Se Se Pt Se Se Pt Se Se Pt Se Se Pt Se Se Pt Se Se Pt Se Se Pt Se Se Pt Se Se Pt Se Se Pt Se Se Pt Se Se Pt Se Se Pt Se Ta Si Si Ta Si Si Ta Si Si Ta Si Si Ta Si Si Ta Si Si Ta Si Si Ta Si Si Ta Si Si Ta Si Si Ta Si Si Ta Si Si Ta Si Si Ta Si Si Ta Si Si Ta Si Si Ta Si Si Ta Si Si Ta Si Si Ta Si Si Ta Si Si Ta Si Si Ta Si Si Ta Si Si", "substrate_atoms": 63, "positions_from_the_learned_potential_A": [[-3.72, -2.15, 7.04], [-5.59, -3.23, 8.35], [-5.59, -1.08, 9.63], [-3.73, -2.15, 12.33], [-5.6, -3.23, 13.64], [-5.6, -1.08, 14.94], [-3.67, -2.2, 17.27], [-5.58, -3.22, 18.68], [-5.52, -1.2, 20.07], [-5.59, 1.08, 7.04], [-7.46, -0.0, 8.35], [-7.46, 2.15, 9.63], [-5.6, 1.08, 12.33], [-7.46, -0.0, 13.64], [-7.46, 2.15, 14.94], [-5.56, 1.08, 17.53], [-7.42, 0.04, 18.88], [-7.32, 2.25, 20.11], [-1.86, 1.08, 7.04], [-3.72, -0.0, 8.35], [-3.73, 2.15, 9.63], [-1.87, 1.08, 12.33], [-3.73, -0.0, 13.64], [-3.73, 2.15, 14.94], [-1.91, 1.17, 17.64], [-3.74, 0.01, 18.8], [-3.57, 2.02, 20.86], [-3.72, 4.31, 7.04], [-5.59, 3.23, 8.35], [-5.59, 5.38, 9.63], [-3.73, 4.31, 12.33], [-5.6, 3.23, 13.64], [-5.6, 5.38, 14.94], [-3.68, 4.26, 17.45], [-5.56, 3.25, 18.67], [-5.54, 5.39, 19.9], [-7.46, 4.31, 7.04], [-9.32, 3.23, 8.35], [-7.46, -4.31, 9.63], [-7.46, 4.31, 12.33], [0.0, 0.0, 13.64], [-7.46, -4.31, 14.94], [-7.62, 4.36, 17.43], [-7.46, -6.4, 18.87], [-7.64, -4.34, 20.32], [-7.46, -2.15, 7.04], [-1.86, 3.23, 8.35], [-1.86, 5.38, 9.63], [-7.46, -2.15, 12.33], [-1.87, 3.23, 13.64], [-1.87, 5.38, 14.94], [-7.43, -2.07, 17.52], [-1.93, 3.28, 18.91], [-1.96, 5.53, 20.08], [-1.86, 7.54, 7.04], [-3.72, 6.46, 8.35], [-1.86, -1.08, 9.63], [-1.87, 7.54, 12.33], [-3.73, 6.46, 13.64], [-1.87, -1.08, 14.94], [-1.78, 7.6, 17.5], [-3.72, 6.5, 18.64], [-1.94, -1.08, 20.02], [-5.74, 0.48, 33.15], [-7.55, 2.7, 33.28], [-3.94, -1.73, 33.27], [-3.41, -0.32, 31.12], [-6.27, -0.88, 31.11], [-5.21, 1.84, 31.11], [-5.27, -1.94, 28.97], [-7.16, 0.16, 28.96], [-4.32, 0.81, 28.96], [-5.74, 0.5, 26.81], [-7.64, 2.7, 26.84], [-3.82, -1.7, 26.8], [-3.39, -0.32, 24.6], [-6.26, -0.88, 24.72], [-5.22, 1.89, 24.67], [-5.31, -1.89, 22.59], [-7.19, 0.13, 22.62], [-4.75, 0.67, 22.58], [-2.95, 8.56, 33.15], [-2.89, 1.09, 33.28], [-8.61, -0.12, 33.27], [-8.07, 1.29, 31.12], [-3.48, 7.2, 31.11], [-0.55, 0.23, 31.11], [-2.48, 6.14, 28.97], [-2.5, -1.45, 28.96], [-8.99, 2.42, 28.96], [-2.94, 8.55, 26.83], [-3.0, 1.05, 26.81], [-8.5, -0.11, 26.85], [-8.08, 1.3, 24.75], [-3.48, 7.19, 24.69], [-0.55, 0.23, 24.72], [-2.37, 6.14, 22.59], [-2.33, -1.53, 22.43], [-9.09, 2.43, 22.63], [-2.01, 3.71, 33.15], [-3.82, 5.93, 33.28], [-7.67, -4.96, 33.27], [-7.14, -3.55, 31.12], [-2.54, 2.35, 31.11], [-1.48, 5.07, 31.11], [-1.54, 1.29, 28.97], [-3.43, 3.39, 28.96], [-8.05, -2.42, 28.96], [-2.01, 3.7, 26.81], [-3.93, 5.9, 26.8], [-7.57, -4.94, 26.84], [-7.11, -3.57, 24.7], [-2.55, 2.33, 24.67], [-1.45, 5.08, 24.72], [-1.4, 1.36, 22.59], [-3.01, 3.61, 22.59], [-8.0, -2.39, 22.57], [-6.68, 5.33, 33.15], [-6.62, -2.14, 33.28], [-4.88, 3.12, 33.27], [-4.34, 4.52, 31.12], [-7.21, 3.97, 31.11], [-4.28, -3.0, 31.11], [-6.21, 2.91, 28.97], [-6.23, -4.68, 28.96], [-5.26, 5.65, 28.96], [-6.68, 5.34, 26.82], [-6.71, -2.17, 26.84], [-4.75, 3.15, 26.81], [-4.37, 4.52, 24.6], [-7.19, 3.96, 24.69], [-4.26, -3.0, 24.67], [-6.39, 2.81, 22.54], [-6.09, -4.69, 22.55], [-5.39, 5.71, 22.37]], "relaxed_positions_A": [[-3.72, -2.15, 7.04], [-5.59, -3.23, 8.35], [-5.59, -1.08, 9.63], [-3.73, -2.15, 12.33], [-5.6, -3.23, 13.64], [-5.6, -1.08, 14.94], [-3.75, -2.25, 17.31], [-5.6, -3.24, 18.71], [-5.53, -1.19, 20.06], [-5.59, 1.08, 7.04], [-7.46, -0.0, 8.35], [-7.46, 2.15, 9.63], [-5.6, 1.08, 12.33], [-7.46, 0.0, 13.64], [-7.46, 2.15, 14.94], [-5.59, 1.05, 17.45], [-7.45, -0.0, 18.81], [-7.33, 2.21, 20.08], [-1.86, 1.08, 7.04], [-3.72, -0.0, 8.35], [-3.73, 2.15, 9.63], [-1.87, 1.08, 12.33], [-3.73, 0.0, 13.64], [-3.73, 2.15, 14.94], [-1.92, 1.14, 17.57], [-3.78, -0.02, 18.7], [-3.68, 2.06, 21.04], [-3.72, 4.31, 7.04], [-5.59, 3.23, 8.35], [-5.59, 5.38, 9.63], [-3.73, 4.31, 12.33], [-5.6, 3.23, 13.64], [-5.6, 5.38, 14.94], [-3.69, 4.26, 17.39], [-5.57, 3.22, 18.57], [-5.56, 5.32, 19.93], [-7.46, 4.31, 7.04], [-9.32, 3.23, 8.35], [-7.46, -4.31, 9.63], [-7.46, 4.31, 12.33], [0.0, 0.0, 13.64], [-7.46, -4.31, 14.94], [-7.61, 4.31, 17.46], [-7.49, -6.44, 18.84], [-7.71, -4.36, 20.28], [-7.46, -2.15, 7.04], [-1.86, 3.23, 8.35], [-1.86, 5.38, 9.63], [-7.46, -2.15, 12.33], [-1.87, 3.23, 13.64], [-1.87, 5.38, 14.94], [-7.41, -2.11, 17.49], [-1.94, 3.26, 18.8], [-1.98, 5.48, 20.07], [-1.86, 7.54, 7.04], [-3.72, 6.46, 8.35], [-1.86, -1.08, 9.63], [-1.87, 7.54, 12.33], [-3.73, 6.46, 13.64], [-1.87, -1.08, 14.94], [-1.82, 7.56, 17.47], [-3.76, 6.47, 18.62], [-2.0, -1.06, 20.01], [-5.72, 0.49, 33.21], [-7.52, 2.72, 33.33], [-3.92, -1.72, 33.33], [-3.38, -0.31, 31.17], [-6.25, -0.87, 31.16], [-5.18, 1.86, 31.16], [-5.25, -1.93, 29.02], [-7.14, 0.17, 29.02], [-4.3, 0.82, 29.02], [-5.72, 0.52, 26.85], [-7.63, 2.72, 26.88], [-3.79, -1.71, 26.84], [-3.37, -0.32, 24.65], [-6.3, -0.87, 24.72], [-5.18, 1.93, 24.68], [-5.3, -1.89, 22.6], [-7.21, 0.18, 22.59], [-4.78, 0.63, 22.66], [-2.92, 8.57, 33.21], [-2.86, 1.1, 33.33], [-8.58, -0.1, 33.33], [-8.05, 1.3, 31.17], [-3.45, 7.21, 31.16], [-0.52, 0.24, 31.16], [-2.45, 6.15, 29.02], [-2.47, -1.44, 29.02], [-8.96, 2.44, 29.02], [-2.92, 8.56, 26.86], [-2.98, 1.08, 26.86], [-8.46, -0.13, 26.89], [-8.07, 1.31, 24.77], [-3.48, 7.19, 24.7], [-0.51, 0.26, 24.73], [-2.37, 6.16, 22.61], [-2.26, -1.47, 22.44], [-9.09, 2.43, 22.63], [-1.99, 3.72, 33.21], [-3.79, 5.95, 33.33], [-7.65, -4.95, 33.33], [-7.11, -3.54, 31.17], [-2.52, 2.36, 31.16], [-1.45, 5.09, 31.16], [-1.52, 1.3, 29.02], [-3.41, 3.4, 29.02], [-8.03, -2.41, 29.02], [-1.98, 3.71, 26.85], [-3.91, 5.93, 26.85], [-7.53, -4.95, 26.88], [-7.08, -3.56, 24.72], [-2.55, 2.32, 24.69], [-1.4, 5.1, 24.72], [-1.38, 1.39, 22.62], [-2.92, 3.64, 22.65], [-7.95, -2.4, 22.55], [-6.65, 5.34, 33.21], [-6.59, -2.13, 33.33], [-4.85, 3.13, 33.33], [-4.32, 4.54, 31.17], [-7.18, 3.98, 31.16], [-4.25, -2.99, 31.16], [-6.18, 2.92, 29.02], [-6.2, -4.67, 29.02], [-5.23, 5.67, 29.02], [-6.64, 5.35, 26.85], [-6.69, -2.13, 26.88], [-4.71, 3.14, 26.86], [-4.34, 4.54, 24.64], [-7.18, 3.94, 24.71], [-4.23, -2.96, 24.69], [-6.37, 2.81, 22.56], [-6.03, -4.69, 22.6], [-5.36, 5.78, 22.42]], "largest_force_eV_per_A": 0.069}, "notes_on_the_results": {"warnings": ["PtSe₂ has few states at its Fermi level, which its faces, strain or doping can therefore move, and it's calculated without spin–orbit coupling. On this k-mesh its slab shows a gap of 0.34 eV, within which that level is unsure, and the standard errors allow half of it.", "The calculated cell of PtSe₂ differs in shape from its measured one by over 5%, so the fit and the strains may not be the real crystal's."]}, "run_times": ["structure search with the learned potential PET-MAD and D3 (135 atoms): 157 s on 16 vCPUs (Intel Xeon).", "r²SCAN+rVV10 relaxation of a slab in our DFT code, 3 runs (63 to 135 atoms): 53 to 496 s each on 16 vCPUs (Intel Xeon).", "r²SCAN+rVV10 single point of a slab in our DFT code (135 atoms): 487 s on 60 vCPUs (AMD EPYC).", "r²SCAN+rVV10 single point of a slab in our DFT code, 2 runs (63 to 72 atoms): 259 to 351 s each on 16 vCPUs (Intel Xeon)."]}